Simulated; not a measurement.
{"formula": "Nd2SiO5", "space_group": "P2_1/c", "property": "electric field gradients and quadrupole couplings", "method": {"name": "r²SCAN", "program": "our DFT code", "known_error": "In our tests on 74 crystals, 83 quadrupole couplings of various elements lay typically 10% from the measured ones, and within 25% four times in five, though small ones can be far off."}, "notes": ["The gradients are for atoms at rest. Vzz is the tensor's principal value of largest size. A coupling is the size of eQVzz/h, for the isotope's tabulated quadrupole moment Q (Stone, IAEA, INDC(NDS)-0833, 2021). A site's number counts its element's sites in the structure's order.", "Any hyperfine field from the 4f moments of Nd is left out.", "The remaining notes are on the crystal's structure and ground state.", "Nd is calculated as trivalent, with its 4f electrons held in the core, so their moment and levels are left out. Its PAW file is pslibrary's, regenerated with an added f projector that was set by agreement with VASP.", "The gap in r²SCAN is usually too narrow, but the 4f levels that are left out, above all Pr's and Tb's, can really lie inside a wide gap, and make the real one narrower still."], "caution": "Some of these results are doubtful; see the notes after them.", "structure": {"cell": {"a": 9.267, "b": 7.298, "c": 6.899, "beta": 108.3}, "sites": [["Nd", "4e", 0.0218, 0.124, 0.2348], ["Nd", "4e", 0.39, 0.1522, 0.0923], ["Si", "4e", 0.2985, 0.5826, 0.0436], ["O", "4e", 0.1169, 0.1231, 0.9536], ["O", "4e", 0.1182, 0.6347, 0.9937], ["O", "4e", 0.2956, 0.0692, 0.3655], ["O", "4e", 0.3653, 0.0389, 0.7512], ["O", "4e", 0.4069, 0.7434, 0.5584]], "relaxed_in": "r²SCAN", "starting_structure": "a calculated one from the Materials Project"}, "values": {"sites": {"Nd1": {"Vzz_1e21_V_per_m2": null}, "Nd2": {"Vzz_1e21_V_per_m2": null}, "Si": {"Vzz_1e21_V_per_m2": -2.32, "asymmetry": 0.98}, "O1": {"Vzz_1e21_V_per_m2": -0.97, "asymmetry": 0.36, "Vzz_axis": "at 73° to its shortest bond (to Nd)", "isotope": "17O", "quadrupole_coupling_size_MHz": 0.601, "highest_NQR_line_MHz": 0.176}, "O2": {"Vzz_1e21_V_per_m2": 3.47, "asymmetry": 0.41, "Vzz_axis": "towards a neighbouring Si", "isotope": "17O", "quadrupole_coupling_size_MHz": 2.15, "highest_NQR_line_MHz": 0.626}, "O3": {"Vzz_1e21_V_per_m2": 3.82, "asymmetry": 0.15, "Vzz_axis": "towards a neighbouring Si", "isotope": "17O", "quadrupole_coupling_size_MHz": 2.37, "highest_NQR_line_MHz": 0.707}, "O4": {"Vzz_1e21_V_per_m2": 3.51, "asymmetry": 0.56, "Vzz_axis": "towards a neighbouring Si", "isotope": "17O", "quadrupole_coupling_size_MHz": 2.17, "highest_NQR_line_MHz": 0.618}, "O5": {"Vzz_1e21_V_per_m2": 3.47, "asymmetry": 0.15, "Vzz_axis": "towards a neighbouring Si", "isotope": "17O", "quadrupole_coupling_size_MHz": 2.15, "highest_NQR_line_MHz": 0.641}}}, "ground_state": {"method": "r²SCAN", "program": "our DFT code", "energy_above_hull_meV_per_atom": 0, "magnetic_order_without_4f_moments": "none"}, "notes_on_the_results": {"notes": ["In 10²¹ V/m², Vzz comes out as −15.8 (asymmetry 0.55) at Nd1 and +14.5 (asymmetry 0.53) at Nd2. That isn't given as a value, since the 4f electrons are frozen as a round shell, which leaves out their own gradient.", "By Löwdin's projections, O2's p orbital along the axis of Vzz holds 1.64 electrons, and the two across it 1.74 each on average; O3's p orbital along the axis of Vzz holds 1.64 electrons, and the two across it 1.73 each on average; O4's p orbital along the axis of Vzz holds 1.64 electrons, and the two across it 1.74 each on average. These counts move charge from anions to cations, so they compare only between sites with like neighbours, and to about 0.03 electron. In our tests an imbalance of under 0.2 electron followed the gradient poorly.", "Where the asymmetry is near 1, Vzz's sign and axis say little.", "The remaining notes are on the crystal's structure and ground state.", "Learned potentials relaxed some other structures of this formula and put them higher, and DFT didn't calculate them, so one may still be lower."]}, "run_times": {"this_property": ["Our DFT code, r²SCAN single point with electric field gradients (32 atoms, 90 k-points): 16 s on 16 vCPUs (AMD EPYC).", "Our DFT code, r²SCAN single point (32 atoms, 90 k-points): 22 s on 16 vCPUs (AMD EPYC).", "Together these used 10 vCPU-minutes."]}}